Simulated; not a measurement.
{"formula": "BaMg(CO3)2", "space_group": "R-3c", "property": "point defect", "of": {"defect": "O vacancy"}, "method": {"name": "HSE06 supercell at one k-point, with the atoms held where r²SCAN left them after a search in PBEsol, and corrected for its size", "program": "VASP 6.6.1, with our DFT code for the band gap and the permittivities, and pydefect 0.10.1 for the correction", "known_error": "Seven anion vacancies' levels were 0.5 eV from measured ones on average."}, "notes": ["Charges from +2 to −2 were calculated, in a supercell of 80 atoms whose images lie 10.0 Å apart. There, at one mean-value k-point, away from Γ, VASP relaxed ten defect structures with PBEsol, and then, with r²SCAN, the best at each charge that the defect held. A relaxation stops, often at its first step in the second functional, once it is predicted to gain under 4 meV more in the first or 8 meV in the second, and that gain is counted. One that runs out of steps may have up to 50 meV left. The size correction (after Kumagai and Oba) uses a static permittivity of 8.6 to 13.8 by axis.", "Only the nearest neighbours are listed, so longer bonds may be left out.", "The remaining notes are on the crystal's structure and ground state.", "The gap in r²SCAN is typically 20 to 30% too narrow, by our tests."], "caution": "Some of these results are doubtful; see the notes after them.", "values": {"host_band_gap_eV": 6.28, "stable_charges": [2, 0, -1, -2], "transition_levels": [{"charges": "+2/0", "above_valence_band_eV": 2.83, "below_conduction_band_eV": 3.45}, {"charges": "0/-1", "above_valence_band_eV": 5.41, "below_conduction_band_eV": 0.87}, {"charges": "-1/-2", "above_valence_band_eV": 6.23, "below_conduction_band_eV": 0.05}]}, "structure": {"cell": {"a": 5.025, "c": 33.491}, "sites": [["Ba", "6a", 0, 0, 0.25], ["Mg", "6b", 0, 0, 0], ["C", "12c", 0, 0, 0.1306], ["O", "36f", 0.0418, 0.482, 0.2962]], "relaxed_in": "r²SCAN", "starting_structure": "a calculated one from the Materials Project"}, "ground_state": {"method": "r²SCAN", "program": "our DFT code", "energy_above_hull_meV_per_atom": 1, "magnetic_order": "none"}, "notes_on_the_results": {"notes": ["VASP then ran HSE06 on five of the defect's structures and on the perfect cell, with the atoms held. Those are the states that were stable in r²SCAN or might become so, and the hybrid hasn't tested any other charge. The valence-band top is the perfect cell's highest level, moved by r²SCAN's step from its k-point to the true top, and the gap of 6.3 eV is HSE06's by our DFT code.", "As the Fermi level rises through the gap, the defect's charge goes from +2 to 0, then −1, then −2. (+2/0) lies 2.83 eV above the valence-band top and 3.45 eV below the conduction-band bottom. It takes more than one electron at once (negative U), and there the charge +1 lies 0.28 eV higher. (0/−1) lies 5.41 eV above the valence-band top and 0.87 eV below the conduction-band bottom. (−1/−2) lies 6.23 eV above the valence-band top and 0.05 eV below the conduction-band bottom.", "Counting from the valence-band top, the study from r²SCAN's energies, in the same gap, has (+2/0) at 2.68 eV; (0/−1) at 5.29 eV; (−1/−2) at 6.20 eV.", "At a charge of +2, one C atom nearby moves 1.1 Å away from the site, and then has 3 O at 1.24 to 1.44 Å. At a charge of 0, its nearest C (at first 1.28 Å away) moves about 0.3 Å inwards. At a charge of −1, with one unpaired electron and 58% of the atoms' spin on one C, its nearest C (at first 1.28 Å away) moves about 0.25 Å inwards. At a charge of −2, its nearest C (at first 1.28 Å away) moves about 0.15 Å inwards.", "That near the conduction-band bottom, and at so high a charge, (−1/−2) may not lie in the gap at all, given the error of the correction for the cell's size.", "In the study in r²SCAN, the last electron at a charge of −1 and −2 is bound hardly more deeply, if at all, than one that traps itself in the perfect crystal, which gains 1.67 eV with its self-interaction avoided. So it may belong or pass to the host, and those charges may not be stable. HSE06 often makes so wide a gap too narrow, by a few tenths of an eV or, in the widest, by over 2 eV, so levels may lie further from one edge or both than is given, and one just inside the true gap may be missed."]}, "run_times": {"this_property": ["Our DFT code, r²SCAN single point (20 atoms, 49 k-points): 8 s on 4 vCPUs (AMD EPYC).", "Our DFT code, HSE06 single point (20 atoms, 25 k-points): 23 s on 16 vCPUs (AMD EPYC).", "Our DFT code, r²SCAN single point with band energies (20 atoms, 100 k-points, bands at 4 k-points): 11 s on 4 vCPUs (AMD EPYC).", "Our DFT code, r²SCAN DFPT Γ-point phonons, permittivity and Born charges with their ground state (20 atoms, 49 k-points, further k-points of its own for the field's response): 29 s on 16 vCPUs (AMD EPYC).", "pydefect, finite-size charge corrections, 16 runs: 2 to 4 s each on 4 vCPUs, summing to 40 s.", "Its runs, timed or not, include those on the perfect crystal, and the semilocal search for the defect's structures."]}}